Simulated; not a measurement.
{"formula": "LiAgCoF6", "space_group": "C2/c", "property": "relaxed structure and formation energy", "method": {"name": "r²SCAN+U (U = 2.3 eV on Co)", "program": "dft", "known_error": "On oxides and halides with a U in our tests, it missed measured formation enthalpies by 0.03 eV per atom and volumes by 1% on average. Its competing phases and elements may have used any of our builds. Put on one zero, their energies agreed within 0.13 meV per atom in nine of ten, but about one magnetic run in fifty ended in another state."}, "notes": ["A learned potential took the relaxation's first steps, and DFT finished it. No distortion of lower symmetry was looked for, except any that an order of spins or orbitals brings, so the crystal may be unstable against one.", "The hull is built from a list of measured and predicted phases of these elements, in the same method. Most of those were relaxed by a learned potential and then loosely by DFT, which in a few left the potential's cell as it was.", "The energies of the metals with a U, and of O₂, F₂ and Cl₂, each have a shift that is fitted to measured formation enthalpies.", "In our tests on fluorides of Cr and Co, the method favoured the metal's higher valence by about 0.2 eV per metal atom, which bears on the energy above the hull.", "A label such as F1 counts that element's sites, in the structure's order.", "The formation energy is relative to bcc Li, fcc Ag, Co's fitted energy and F₂'s fitted energy.", "Our list of phases has no other structure of this formula, so none was compared.", "Its gap is called direct or indirect in the zone of the magnetic cell, which is twice as large as the crystal's primitive cell and folds its bands.", "r²SCAN+U can choose the wrong magnetic order, or give one to a crystal that really has none.", "With a U, an order of the d orbitals can distort a crystal far more than it really does."], "caution": "Some of these results are doubtful; see the notes after them.", "values": {"formation_energy_eV_per_atom": -2.108, "energy_above_hull_meV_per_atom": 18, "band_gap_eV": 1.03, "gap_is_direct": false, "least_direct_gap_eV": 1.06, "density_g_per_cm3": 4.47, "volume_Å3_per_atom": 11.86, "magnetic_order": "antiferromagnetic", "kind_of_order_is_decided_in_this_method": true, "net_moment_μB_per_formula_unit": 0.0, "dimensions_of_bonding": 3, "is_polar": false, "nearest_neighbours_Å": {"Co–F": 1.85, "Li–F": 1.94, "Ag–F": 2.1}, "neighbours": {"Li": "6 F (2 at 1.94, 2 at 2.01 and 2 at 2.04 Å) [LiF₆ octahedron, angles 80 to 97°]", "Ag": "6 F (2 at 2.10, 2 at 2.14 and 2 at 2.51 Å) [AgF₆ octahedron, uneven bonds, angles 86 to 94°]", "Co": "6 F (2 at 1.85, 2 at 1.94 and 2 at 1.96 Å) [CoF₆ octahedron, angles 84 to 97°]", "F1": "1 Co at 1.94 Å, 1 Li at 2.01 Å and 1 Ag at 2.14 Å", "F2": "1 Co at 1.85 Å, 1 Li at 1.94 Å and 1 Ag at 2.51 Å", "F3": "1 Co at 1.96 Å, 1 Li at 2.04 Å and 1 Ag at 2.10 Å"}, "shortest_distances_of_other_pairs_Å": {"Li–Co": 2.91, "Li–Ag": 3.66, "Ag–Co": 3.66}, "lowest_mixture_of_other_formulas": [{"formula": "LiCoF4", "space_group": "P2_1/c", "share_of_atoms": 0.667, "formation_energy_eV_per_atom": -2.517, "structure_is_from": "OQMD"}, {"formula": "AgF2", "space_group": "Pbca", "share_of_atoms": 0.333, "formation_energy_eV_per_atom": -1.342, "structure_is_from": "the Materials Project"}], "energy_above_that_mixture_meV_per_atom": 18}, "structure": {"cell": {"a": 5.051, "b": 8.842, "c": 9.571, "beta": 92.12}, "sites": [["Li", "4e", 0, 0.313, 0.25], ["Ag", "4a", 0, 0, 0], ["Co", "4e", 0, 0.6498, 0.25], ["F", "8f", 0.1603, 0.4869, 0.3596], ["F", "8f", 0.1864, 0.2117, 0.8596], ["F", "8f", 0.1915, 0.1511, 0.3676]], "relaxed_in": "r²SCAN+U (U = 2.3 eV on Co)", "before_relaxation": {"source": "a calculated one from the Alexandria database", "space_group": "P-31c", "cell": {"a": 5.109, "c": 9.528}, "sites": [["Li", "2c", "1/3", "2/3", 0.25], ["Ag", "2b", 0, 0, 0], ["Co", "2d", "2/3", "1/3", 0.25], ["F", "12i", 0.0259, 0.3766, 0.6398]]}}, "notes_on_the_results": {"notes": ["The crystal's relaxation began in space group P-31c with 18 atoms in the primitive cell, and didn't keep that symmetry.", "Through its 6 F, Li shares edges with 3 Co, and corners with 6 Ag. Through its 6 F, Ag shares corners with 6 Li and 6 Co. Through its 6 F, Co shares edges with 3 Li, and corners with 6 Ag.", "Occupations of the d shells' natural orbitals, out of 1 for each spin, with U = 2.3 eV on Co: Co, majority 1.00 × 3, 0.99, 0.98 and minority 1.00, 0.29, 0.24, 0.12, 0.10.", "The electrons with a U may settle in several states, and this is the lowest that a search found in this cell. The orbitals with a U have less symmetry than the starting structure, and the atoms were free to follow.", "The crystal has moments on Ag, which has no U, and in our tests on such compounds the gap in r²SCAN+U was typically a third of HSE06's."]}, "run_times": {"relaxation_and_ground_state": ["The learned potential PET-OMat, first guess at the structure, which DFT may not use (18 atoms): 12 s on 4 vCPUs (AMD EPYC).", "r²SCAN+U single point (18 atoms, 48 k-points, spin-polarised): 51 s on 4 vCPUs (Intel Xeon).", "r²SCAN+U search for the lowest filling of the orbitals, 2 runs (18 atoms, spin-polarised, light settings): 4.0 min (12 k-points) and 17 min (18 k-points) on 4 vCPUs (Intel Xeon).", "r²SCAN+U search for the lowest filling of the orbitals (36 atoms, 6 k-points, spin-polarised, light settings): 18 s on 16 vCPUs (Intel Xeon).", "r²SCAN+U single point, 10 runs (18 atoms): from 19 s (60 k-points, light settings) to 70 s (48 k-points, spin-polarised) on 4 vCPUs (Intel Xeon), summing to 7.6 min.", "r²SCAN+U single point, 19 runs (spin-polarised): from 12 s (18 atoms, 108 k-points, light settings) to 6.2 min (36 atoms, 90 k-points) on 16 vCPUs, summing to 34 min.", "r²SCAN+U relaxation, 5 runs (spin-polarised): from 1.8 min (18 atoms, 180 k-points, 2 steps) to 5.0 min (36 atoms, 54 k-points, 8 steps) on 16 vCPUs (Intel Xeon), summing to 17 min.", "r²SCAN+U relaxation, 5 runs (spin-polarised): from 30 s (36 atoms, 90 k-points, 2 steps) to 72 s (18 atoms, 108 k-points, 13 steps) on 16 vCPUs (Intel Xeon), summing to 4.5 min.", "r²SCAN+U single point, 12 runs (spin-polarised): from 12 s (36 atoms, 16 k-points, light settings) to 2.4 min (36 atoms, 90 k-points) on 16 vCPUs (Intel Xeon), summing to 7.6 min.", "r²SCAN+U single point with band energies, 3 runs (36 atoms, 90 k-points, spin-polarised): from 67 s (bands at 17 k-points) to 2.5 min (bands at 28 k-points) on 16 vCPUs (Intel Xeon), summing to 5.1 min.", "Together these used 20 vCPU-hours."]}}